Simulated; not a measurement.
{"formula": "Nb4InC2O", "space_group": "P-6m2", "property": "Bader charges", "method": {"name": "r²SCAN, with Bader's analysis of the density", "program": "our DFT code", "known_error": "In our tests on over 100 crystals, our DFT code's and VASP's mean charges of an element differed by 0.01 e in the median, and by about 0.3 e at most, in perchlorates, where our DFT code's match a calculation with all the electrons."}, "notes": ["Sites are numbered by element in the order of the structure's list, and are given only where an element's atoms differ by 0.05 e or more.", "A Bader charge is not an oxidation state: in a salt it's usually smaller, and in an alloy it also counts how the atoms share the space.", "Our own script averages the atoms' charges, and gives any maximum of the density on a bond between two like atoms of a non-metal or metalloid to those atoms.", "Electrons between the atoms, as in an electride, count as an atom's unless the density has a maximum there."], "values": {"mean_charges_e": {"Nb": 1.44, "In": -0.56, "C": -1.92, "O": -1.39}, "charges_of_unlike_sites_e": {"Nb1": 1.66, "Nb2": 1.23}, "mean_basin_volumes_Å3": {"Nb": 13.1, "In": 23.4, "C": 11.1, "O": 11.8}}, "structure": {"cell": {"a": 3.188, "c": 12.47}, "sites": [["Nb", "2g", 0, 0, 0.3781], ["Nb", "2h", "1/3", "2/3", 0.1952], ["In", "1a", 0, 0, 0], ["C", "2i", "2/3", "1/3", 0.2867], ["O", "1d", "1/3", "2/3", 0.5]], "relaxed_in": "r²SCAN", "starting_structure": "a calculated one from the Open Quantum Materials Database"}, "ground_state": {"method": "r²SCAN", "program": "our DFT code", "energy_above_hull_meV_per_atom": 104, "magnetic_order": "none"}, "run_times": {"this_property": ["Our DFT code, r²SCAN single point with Bader charges (8 atoms, 1,024 k-points): 51 s on 4 vCPUs (Intel Xeon)."]}}